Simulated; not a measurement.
{"formula": "LiAu2F8", "space_group": "C2/m", "property": "refractive index and optical absorption", "method": {"name": "r²SCAN+rVV10 by independent particles, moved to HSE06's gap, without excitons, local fields, phonons or spin–orbit coupling", "program": "dft", "known_error": "We have no test on magnets, and in our tests on 54 other crystals with direct gaps over 1.2 eV, it missed the refractive index measured below the gap by 3% on average."}, "notes": ["The onsets share the error of HSE06's gap. We have no test on such magnets, and in our tests on 44 magnetic insulators of 3d metals HSE06 missed the measured gap by 0.7 eV on average.", "The remaining notes are on the crystal's structure and ground state.", "r²SCAN+rVV10 can choose the wrong magnetic order, or give one to a crystal that really has none."], "caution": "The crystal's structure or ground state is in some doubt; see the notes after the results.", "values": {"refractive_index_at_long_wavelengths": 2.68, "electronic_permittivity": 7.45, "refractive_index_at_589_nm": 1.2, "refractive_index_at_589_nm_by_polarisation": {"at 50° from a": 0.71, "at 36° from c": 1.22, "along b": 1.66}, "birefringence_at_long_wavelengths": 1.069, "birefringence_at_589_nm": 0.946, "abbe_number": null, "onset_of_direct_absorption_at_1_per_μm_eV": 1.02, "onset_above_band_gap_eV": 0.0, "onset_of_direct_absorption_at_10_per_μm_eV": 1.11, "direct_absorption_at_589_nm_per_μm": 22, "efficiency_of_an_ideal_solar_cell_0.5_μm_thick_by_direct_absorption_percent": 31.4}, "structure": {"cell": {"a": 9.044, "b": 6.358, "c": 4.967, "beta": 103.93}, "sites": [["Li", "2a", 0, 0, 0], ["Au", "4i", 0.3246, 0, 0.7458], ["F", "4i", 0.1112, 0, 0.7217], ["F", "4i", 0.46, 0, 0.2336], ["F", "8j", 0.1708, 0.1972, 0.239]], "relaxed_in": "r²SCAN+rVV10", "starting_structure": "a calculated one from the Alexandria database"}, "ground_state": {"method": "r²SCAN+rVV10", "program": "dft", "energy_above_hull_meV_per_atom": 50, "magnetic_order": "antiferromagnetic"}, "notes_on_the_results": {"notes": ["Every transition is moved up by 0.70 eV, which makes the least direct gap 1.01 eV, as in HSE06. That is also its band gap.", "The transition across r²SCAN+rVV10's least direct gap is forbidden or nearly so: its Kane energy 2|p|²/m is under 0.01 eV. No transition at that point up to 3.0 eV higher has a mean Kane energy of 1 eV. But absorption is strong just above that gap, so the transition across the least direct gap doesn't describe the edge.", "The polarisations' onsets lie close together: their spread, from where one reaches 1 per μm to where all do, is 0.07 eV.", "Up to 8 eV, the mean ε₂, smoothed by 0.1 eV, has 5 peaks, of which the lowest in energy and the most prominent are 15 at 1.2 eV, 0.84 at 4.1 eV, 3.6 at 5.6 eV and 4.4 at 7.3 eV.", "Light of 589 nm lies above the direct gap, so the index there is the real part of a complex one, which we haven't tested and which can change fast with the wavelength. The mean index doesn't rise from 656 nm to 486, where it is 1.49 and 1.24, so it has no Abbe number.", "The mean indices, the absorption, its onsets and the efficiency are from n and k averaged over the three principal polarisations, whose permittivities are the eigenvalues of the complex tensor. The electronic permittivity is the mean of those eigenvalues in the static limit, and so needn't be the mean index squared. At 589 nm the three polarisations have indices of 0.72, 1.21 and 1.66, and coefficients 4πk/λ of 64, 3.1 and 0.62 per μm. Where the polarisations differ much, a real film or powder can be far from their mean, depending on its grains' size and orientation. For the first polarisation, ε₁ is negative, and a flat face would reflect 76% of the light, so the coefficient says how fast light dies away inside the crystal, and not how much of a beam is absorbed. Strong transitions at lower photon energies push at least one polarisation's ε₁ near or below zero there. Local fields and those transitions' lifetimes would move and weaken that resonance, so the values at this wavelength are only rough.", "Sunlight (AM1.5G) offers 47.6 mA/cm² above the band gap of 1.01 eV, of which a film 500 nm thick on a mirror, with no reflection at its front, absorbs 47.3. With only the radiative loss of a perfect absorber with that gap, a film's efficiency would be 31.4%. That is as uncertain as the absorption near the edge.", "The shift exceeds the gap that it corrects, so the strength of the absorption near the edge is uncertain. Where that absorption is strong, the index is uncertain too, even at long wavelengths. In a magnet one shift for all transitions is crude, and those within an ion's own shell, which colour many such crystals, are missing. Its magnetic order, with its orbitals, has less symmetry than the given structure, and so adds to any difference between polarisations. Domains, or warmth, would average that part out. Local fields would lower the index and the absorption most for light polarised perpendicular to its layers. In our tests on four layered semiconductors, that index less the one within the layers was 0.2 to 0.6 too high, so a large birefringence may be half the real one, and a small one many times too small or of the wrong sign. If p, d or f levels of Au form a band edge, spin–orbit coupling mixes them, which can brighten a weak or forbidden transition, though not one that parity forbids.", "The remaining notes are on the crystal's structure and ground state.", "In r²SCAN+rVV10, a gap as narrow as this crystal's is often half the real one, or less."]}, "run_times": {"this_property": ["HSE06 single point with band energies (22 atoms, 32 k-points, bands at 9 k-points, spin-polarised): 87 s on 16 vCPUs (Intel Xeon).", "r²SCAN+rVV10 single point with independent-particle optics (22 atoms, 320 k-points, 159 bands, k·p interpolation between the k-points, spin-polarised): 5.8 min on 16 vCPUs (Intel Xeon).", "r²SCAN+rVV10 single point with independent-particle optics (22 atoms, 320 k-points, 1 k-point for the optics, 26 empty bands, spin-polarised): 76 s on 16 vCPUs (Intel Xeon).", "Together these used 2.3 vCPU-hours."]}}